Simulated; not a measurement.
{"formula": "La3YO6", "space_group": "Ia-3", "property": "elastic stiffness", "method": {"name": "r²SCAN, from the stresses under strains of about 1% with the atoms relaxed, at 0 K", "program": "dft", "known_error": "In our tests of r²SCAN on semiconductors and insulators without moments, the bulk modulus was typically 6% from the measured one (167 crystals), and the shear modulus 4%, mostly too high (57)."}, "notes": ["The constants are the independent ones, in Voigt's notation.", "The first three moduli are a polycrystal's, as Hill's means of Reuss's and Voigt's bounds, and they give the sound speeds and the Debye temperature. The hydrostatic bulk modulus is a single crystal's, in the limit of zero pressure. The minimum conductivity is Cahill's estimate of what vibrations alone would carry in the same solid fully disordered, at high temperature, and isn't the crystal's.", "An elastically stable crystal can still have unstable vibrations.", "The remaining notes are on the crystal's structure and ground state.", "The gap in r²SCAN is typically 20 to 30% too narrow, by our tests."], "structure": {"cell": {"a": 11.192}, "sites": [["La", "24d", 0.2815, 0, 0.25], ["Y", "8a", 0, 0, 0], ["O", "48e", 0.0954, 0.1343, 0.6266]], "relaxed_in": "r²SCAN", "starting_structure": "an ordered model of a disordered alloy, made by putting other elements into a structure from the Materials Project or the Crystallography Open Database and relaxing it with the learned potential PET-OMat"}, "values": {"bulk_modulus_GPa": 123, "shear_modulus_GPa": 45.9, "young_modulus_GPa": 123, "poisson_ratio": 0.33, "elastically_stable": true, "elastic_constants_GPa": {"C11": 174, "C12": 96.6, "C44": 51.3}, "density_g_per_cm3": 5.7, "hydrostatic_bulk_modulus_GPa": 123, "bulk_modulus_bounds_GPa": [123, 123], "shear_modulus_bounds_GPa": [45.5, 46.3], "universal_anisotropy_index": 0.09, "bulk_over_shear_modulus": 2.67, "young_moduli_along_x_y_z_GPa": [106, 106, 106], "linear_compressibilities_along_x_y_z_per_TPa": [2.72, 2.72, 2.72], "longitudinal_sound_speed_km_per_s": 5.68, "transverse_sound_speed_km_per_s": 2.84, "mean_sound_speed_km_per_s": 3.18, "debye_temperature_K": 365, "minimum_lattice_thermal_conductivity_W_per_m_K": 0.94}, "ground_state": {"method": "r²SCAN", "program": "dft", "energy_above_hull_meV_per_atom": 23, "magnetic_order": "none"}, "notes_on_the_results": {"notes": ["The remaining notes are on the crystal's structure and ground state.", "Another structure of this formula, one built by analogy in space group R-3, lies 20 meV per atom below the crystal."]}, "run_times": {"this_property": ["r²SCAN relaxation in a fixed cell for the elastic constants, 3 runs (40 atoms, 3×3×3 k-mesh, 4 steps): 13 to 32 s each on 16 vCPUs (AMD EPYC), summing to 76 s."]}}